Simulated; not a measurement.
{"formula": "Ca2NiRuGe2", "space_group": "P-4m2", "property": "electric field gradients and quadrupole couplings", "method": {"name": "r²SCAN", "program": "our DFT code", "known_error": "In our tests on 74 crystals, 83 quadrupole couplings of various elements lay typically 10% from the measured ones, and within 25% four times in five, though small ones can be far off."}, "notes": ["The gradients are for atoms at rest. Vzz is the tensor's principal value of largest size. A coupling is the size of eQVzz/h, for the isotope's tabulated quadrupole moment Q (Stone, IAEA, INDC(NDS)-0833, 2021).", "The gradient at Ni is less sure than the known error says. In our repeats of gradients over 0.3 × 10²¹ V/m² that passed our other checks, our DFT code's and VASP's sizes differed by over a quarter at 17 of 48 sites of Ni and 12 of 44 of Ir, against 4% of all others."], "caution": "Some of these results are doubtful; see the notes after them.", "values": {"sites": {"Ca": {"Vzz_1e21_V_per_m2": 0.46, "asymmetry": 0.38, "Vzz_axis": "at right angles to c", "isotope": "43Ca", "quadrupole_coupling_size_MHz": 0.455, "highest_NQR_line_MHz": 0.096}, "Ni": {"Vzz_1e21_V_per_m2": -1.09, "asymmetry": 0.0, "isotope": "61Ni", "quadrupole_coupling_size_MHz": 4.28, "highest_NQR_line_MHz": 2.14}, "Ru": {"Vzz_1e21_V_per_m2": -2.08, "asymmetry": 0.0, "isotope": "101Ru", "quadrupole_coupling_size_MHz": 23.2, "highest_NQR_line_MHz": 6.95}, "Ge": {"Vzz_1e21_V_per_m2": 3.12, "asymmetry": 0.73, "isotope": "73Ge", "quadrupole_coupling_size_MHz": 14.8, "highest_NQR_line_MHz": 2.36}}}, "structure": {"cell": {"a": 4.112, "c": 6.935}, "sites": [["Ca", "2g", 0, 0.5, 0.3238], ["Ni", "1a", 0, 0, 0], ["Ru", "1b", 0.5, 0.5, 0], ["Ge", "2g", 0, 0.5, 0.8055]], "relaxed_in": "r²SCAN", "starting_structure": "a calculated one from the Open Quantum Materials Database"}, "ground_state": {"method": "r²SCAN", "program": "our DFT code", "energy_above_hull_meV_per_atom": 27, "magnetic_order": "none"}, "notes_on_the_results": {"notes": ["At Ni, Ru and Ge, a coarser mesh of k-points may change the gradient by up to a quarter, or by 0.04 × 10²¹ V/m² where it is small."]}, "run_times": {"this_property": ["Our DFT code, r²SCAN single point with electric field gradients (6 atoms, 3,200 k-points): 21 s on 16 vCPUs (AMD EPYC).", "Our DFT code, r²SCAN single point with electric field gradients (6 atoms, 1,536 k-points): 41 s on 4 vCPUs (AMD EPYC).", "Together these used 8.3 vCPU-minutes."]}}